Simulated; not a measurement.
{"series": "Hf0.5Zr0.5O2 with 2 Sc on cation sites and 1 anion vacancy, in a cell of 32 formula units, as a (111) film", "what_changes": "the strain", "about": "These values are gathered from the members' own records, and the series may have further members that aren't given here. A pair of members is compared in the methods that have both. The methods disagree on it if two put it in opposite orders, each by more than any stated margin, and it's otherwise too close to tell if one is within that margin. Signs are counted likewise. A percentage is null where the mean size is within the margin. Agreement between methods doesn't show that they're right.", "quantities": [{"quantity": "the monoclinic (P2₁/c) phase's energy over that of the polar phase in the film's named orientation, in meV per formula unit"}, {"quantity": "the tetragonal (P4₂/nmc) phase's energy over that of the polar phase in the film's named orientation, in meV per formula unit"}, {"quantity": "the best-oriented polar phase's energy over that of the polar phase in the film's named orientation, in meV per formula unit"}, {"quantity": "the polar phase's gap, in eV", "methods_and_checks": ["DFT, from structures that the learned potential PET-MAD proposed. Each semilocal functional has its own relaxations, and any other method is a single point on those of r²SCAN+rVV10. A film is a bulk cell, strained from its own composition's stress-free polar phase. The gap counts a defect's level. The nearest checks against measurements follow. The HSE06 gap, against a film of Hf0.5Zr0.5O2: 6% too high on 1 value (mark 10%). This met our marks."], "agreement": {"margin": 0.03, "all methods": {"on_each_pair's_order": {"agree": 9, "disagree": 0, "too_close_to_tell": 12}}, "r²SCAN against r²SCAN+rVV10": {"on_each_pair's_order": {"agree": 9, "disagree": 0, "too_close_to_tell": 12}, "mean_difference": 0.0771, "mean_absolute_difference_as_percent_of_the_mean_size": 2.0}, "PBEsol against r²SCAN+rVV10": {"on_each_pair's_order": {"agree": 9, "disagree": 0, "too_close_to_tell": 12}, "mean_difference": -0.39, "mean_absolute_difference_as_percent_of_the_mean_size": 10.0}, "LDA against r²SCAN+rVV10": {"on_each_pair's_order": {"agree": 9, "disagree": 0, "too_close_to_tell": 12}, "mean_difference": -0.43, "mean_absolute_difference_as_percent_of_the_mean_size": 11.0}}}, {"quantity": "the barrier to uniform reversal by the tetragonal structure, in meV per formula unit"}, {"quantity": "the barrier to uniform reversal across the cation planes, in meV per formula unit"}, {"quantity": "the barrier on the lowest free path found, in meV per formula unit"}, {"quantity": "the polarisation that reverses by the tetragonal structure, in μC/cm²", "methods_and_checks": ["DFT, from structures that the learned potential PET-MAD proposed. Each semilocal functional has its own relaxations, and any other method is a single point on those of r²SCAN+rVV10. A film is a bulk cell, strained from its own composition's stress-free polar phase. The nearest checks against measurements follow, for r²SCAN+rVV10. The polarisation by the tetragonal route, against spontaneous ones inferred from Y-doped HfO2 films: 12% off on 3 values (mark 20%). This met our marks. That polarisation, against √3 times the remanent one of (111) HfO2 films with Ce, Y or Zr: 2.1 times as large on 5 values (mark 20%); the changes are 46% off; 2 of 2 go the right way. This missed our marks. A remanent value counts only the part of a film that is polar and switches."], "agreement": {"margin": 0.3, "all methods": {"on_each_pair's_order": {"agree": 21, "disagree": 0}}, "r²SCAN against r²SCAN+rVV10": {"on_each_pair's_order": {"agree": 21, "disagree": 0}, "mean_difference": -1.96, "mean_absolute_difference_as_percent_of_the_mean_size": 4.0}, "PBEsol against r²SCAN+rVV10": {"on_each_pair's_order": {"agree": 21, "disagree": 0}, "mean_difference": 0.571, "mean_absolute_difference_as_percent_of_the_mean_size": 1.2}, "LDA against r²SCAN+rVV10": {"on_each_pair's_order": {"agree": 21, "disagree": 0}, "mean_difference": 2.64, "mean_absolute_difference_as_percent_of_the_mean_size": 5.4}}}, {"quantity": "the polarisation that reverses across the cation planes, in μC/cm²", "methods_and_checks": ["DFT, from structures that the learned potential PET-MAD proposed. Each semilocal functional has its own relaxations, and any other method is a single point on those of r²SCAN+rVV10. A film is a bulk cell, strained from its own composition's stress-free polar phase. The nearest checks against measurements follow, for r²SCAN+rVV10. The polarisation by the tetragonal route, against spontaneous ones inferred from Y-doped HfO2 films: 12% off on 3 values (mark 20%). This met our marks. That polarisation, against √3 times the remanent one of (111) HfO2 films with Ce, Y or Zr: 2.1 times as large on 5 values (mark 20%); the changes are 46% off; 2 of 2 go the right way. This missed our marks. A remanent value counts only the part of a film that is polar and switches."], "agreement": {"margin": 0.3, "all methods": {"on_each_pair's_order": {"agree": 19, "disagree": 0, "too_close_to_tell": 2}}, "r²SCAN against r²SCAN+rVV10": {"on_each_pair's_order": {"agree": 19, "disagree": 0, "too_close_to_tell": 2}, "mean_difference": 1.41, "mean_absolute_difference_as_percent_of_the_mean_size": 2.1}, "PBEsol against r²SCAN+rVV10": {"on_each_pair's_order": {"agree": 19, "disagree": 0, "too_close_to_tell": 2}, "mean_difference": -0.129, "mean_absolute_difference_as_percent_of_the_mean_size": 0.4}, "LDA against r²SCAN+rVV10": {"on_each_pair's_order": {"agree": 14, "disagree": 0}, "mean_difference": -0.45, "mean_absolute_difference_as_percent_of_the_mean_size": 0.7}}}]}